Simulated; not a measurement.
{"formula": "Ti", "space_group": "P6/mmm", "property": "dilute substitutional solute", "of": {"solute": "Sr"}, "method": {"name": "r²SCAN supercell, relaxed in a fixed cell and corrected for its strain", "program": "dft", "known_error": "In pure non-magnetic metals, plain r²SCAN missed 22 measured heats of solution by 0.13 eV on average and up to 0.5, 32 changes of volume by 0.6 Å³ and up to 3.8, with transition metals' the worst, and 18 bindings with a vacancy by 0.07 eV and up to 0.2, and all three heats at saturation were 0.3 to 0.7 eV too high; no magnet was checked in this functional."}, "notes": ["An element's sites are numbered in the order in which the structure lists them."], "caution": "The crystal's structure or ground state is in some doubt; see the notes after the results.", "values": {"replaces": "Ti", "site": ["Ti", "2d", "1/3", "2/3", 0.5], "heat_of_solution_from_its_element_eV": 3.3, "heat_of_solution_at_saturation_eV": 3.3, "change_of_volume_Å3_per_solute_atom": 16.2}, "structure": {"cell": {"a": 4.604, "c": 2.802}, "sites": [["Ti", "1a", 0, 0, 0], ["Ti", "2d", "1/3", "2/3", 0.5]], "relaxed_in": "r²SCAN", "starting_structure": "a calculated one from the Materials Project"}, "ground_state": {"method": "r²SCAN", "program": "dft", "energy_above_hull_meV_per_atom": 0, "magnetic_order": "ferrimagnetic", "kind_of_order_is_decided_in_this_method": false}, "notes_on_the_results": {"notes": ["One atom of Sr took the place of one of Ti in a ferrimagnetic supercell of 48 atoms that repeats every 9.7 Å, and the atoms were relaxed in the fixed cell. Each of two unlike sites was calculated.", "Its heat of solution on Ti2 is 3.30 eV, counted from fcc Sr (space group Fm-3m, ferromagnetic in r²SCAN, unlike the real metal; the moments lower that metal by about 8 meV per Sr atom). The heat would be 3.74 eV on Ti1. None of the compounds of Sr that were calculated would form first, so the heat at saturation is the same. The higher the heat at saturation, the less dissolves.", "With the Sr on Ti2, relaxing moves the nearest atoms: 11 Ti by 0.12 Å outwards on average. The Sr stays on the site, and as nearest neighbours has 11 Ti at 2.80 to 3.11 Å. By the cell's stress and the host's bulk modulus, each atom of Sr would swell the crystal by 16.2 Å³, or 94% of a mean atom's volume. For the fixed cell's strain, 0.07 eV has been taken off its energy there. For a large misfit, larger cells changed the heats by up to 0.2 eV in our three tests, and may change them by more. The Sr has next to no moment. It changes the crystal's net moment by +0.54 μB.", "On Ti1 the Sr would change the volume by +16.9 Å³, and has 14 Ti at 2.90 to 3.12 Å.", "No site between the atoms was calculated. Each cell was relaxed again after the Sr had been pushed 0.3 Å off its place, so that no symmetry could hold it. That gained no more than 0.02 eV. A lower form may still have been missed. Zero-point motion and the entropy of vibrations are left out.", "The remaining notes are on the crystal's structure and ground state.", "The magnetic order is undecided, since the lowest states are too close to rank with confidence. DFT often gives a metal weak moments that the real one lacks, so this one's may not be real."]}, "run_times": {"this_property": ["Choice of a supercell: 4 s on 16 vCPUs (AMD EPYC).", "r²SCAN single point (3 atoms, 3,072 k-points, spin-polarised): 35 s on 16 vCPUs (AMD EPYC).", "r²SCAN single point, 4 runs (spin-polarised): from 34 s (3 atoms, 3,072 k-points) to 4.5 min (48 atoms, 192 k-points) on 16 vCPUs (AMD EPYC), summing to 9.1 min.", "r²SCAN relaxation in a fixed cell, 6 runs (48 atoms, 3×3×3 k-mesh, spin-polarised): from 55 s (4 steps) to 3.9 min (5 steps) on 16 vCPUs (AMD EPYC), summing to 14 min.", "Together these used 6.3 vCPU-hours.", "Its runs, timed or not, include those on the perfect crystal, but not any shared ones behind its elements' energies and its competing phases."]}}